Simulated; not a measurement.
{"formula": "La3NiInS7", "space_group": "P6_3", "property": "thermal expansion", "method": {"name": "the quasi-harmonic approximation to first order (Grüneisen's relation), by finite displacements in r²SCAN", "program": "The DFT code for the forces and stresses, with our own scripts for the phonons and their sums", "known_error": "In our test of r²SCAN on 31 insulators without moments, mostly simple and all bonded in three dimensions, the mean coefficient near 300 K was typically 9% from the measured one, and nine in ten were within 20%, while the seven whose axes were compared, all uniaxial, were typically 1 × 10⁻⁶/K off along an axis and 4 at worst, which a crystal that expands more may exceed."}, "notes": ["The phonons are frozen waves at one special wavevector, in a supercell of 96 atoms, with the crystal pulled and pushed by up to 0.8%.", "The modes and the stiffness are kept as at 0 K, so above 300 K a real crystal's coefficient usually rises further than these do.", "The full quasi-harmonic approximation, which lets the crystal soften as it swells and here, as a simplification, takes each frequency as a straight line in the strain, tends to overshoot in insulators.", "The listed modes are at the volume of 0 K, and their Grüneisen parameters are for pressure from all sides. A single mode's is less sure than a group's, above all at a low frequency.", "Left out are defects, melting and other changes of phase, and any anharmonicity beyond the modes' shift with strain.", "The spins are held in their order of 0 K at every temperature, so the change of volume as that order is lost, as in Invar, is left out too, as is their heat capacity.", "Heat's excitation of an ion's low-lying d or f levels isn't calculated, so where such levels are unequally filled the axes can be far off.", "A mean coefficient is over the directions, and at one temperature unless a range is named. The bulk moduli are Reuss's bound. Those at 0 and 300 K are the static lattice's at those temperatures' volumes, so they have only the softening that comes from swelling. The modes are grouped by frequency, and their Grüneisen parameters are weighted by heat capacity. Those, the thermal pressures and any compliances are at the volume of 0 K with zero-point motion, and the mean coefficient is the thermal pressure over three times the modulus there.", "Wavevectors q are in the reciprocal axes of the conventional cell.", "The remaining notes are on the crystal's structure and ground state.", "r²SCAN can choose the wrong magnetic order, or give one to a crystal that really has none."], "caution": "The crystal's structure or ground state is in some doubt; see the notes after the results.", "values": {"mean_linear_expansion_at_300_K_1e-6_per_K": 9.2, "expansion_by_axis_at_300_K_1e-6_per_K": {"a": 7.7, "b": 7.7, "c": 12.4}, "thermal_pressure_by_axis_at_300_K_MPa_per_K": {"a": 1.5, "b": 1.5, "c": 1.6}, "compliances_at_0_K_per_TPa": {"S11 + S12": 12.2, "S13": -6.59, "S33": 20.2}, "mean_linear_expansion_by_temperature_1e-6_per_K": {"100 K": 5.4, "200 K": 8.4, "300 K": 9.2, "400 K": 9.6, "500 K": 9.7, "700 K": 9.9, "1000 K": 9.9, "1300 K": 10.0}, "mean_linear_expansion_from_300_to_1000_K_1e-6_per_K": 9.8, "fully_quasi_harmonic_expansion_at_300_K_1e-6_per_K": 9.5, "mean_gruneisen_parameter_at_300_K": 0.94, "mean_frequency_by_third_of_the_modes_cm-1": {"lowest": 80, "middle": 176, "highest": 277}, "gruneisen_parameter_by_third_of_the_modes": {"lowest": 0.5, "middle": 1.2, "highest": 1.2}, "part_of_mean_expansion_by_third_of_the_modes_1e-6_per_K": {"lowest": 1.8, "middle": 3.8, "highest": 3.6}, "thermal_pressure_at_300_K_MPa_per_K": 1.5, "zero_point_swelling_percent_of_volume": 0.43, "volume_at_300_K_Å3_per_atom": 23.81, "density_at_300_K_g_per_cm3": 4.74, "static_bulk_modulus_GPa": 56, "bulk_modulus_at_0_K_GPa": 55, "bulk_modulus_at_300_K_GPa": 54, "heat_capacity_at_constant_pressure_at_300_K_J_per_K_mol_atoms": 23.4, "specific_heat_at_300_K_J_per_g_K": 0.345, "calculated_wavevectors": [{"at": "q = (0, 0, 1/4)", "modes_as_cm-1_and_gruneisen_parameter": [[30, 0.4], [32, 0.8], [52, -0.9], [54, 0.5], [57, -0.7], [60, 0.2], [61, -0.8], [63, 0.2], [68, 0.0], [72, 0.6], [73, 0.1], [77, 1.0], [83, 0.7], [84, 0.9], [87, 0.4], [89, 0.9], [92, 1.3], [100, 1.1], [106, 1.1], [109, 1.1], [109, 1.1], [114, 0.8], [121, 1.0], [123, 0.9], [124, 0.9], [129, 1.2], [130, 1.0], [139, 1.0], [155, 1.8], [156, 1.4], [163, 1.4], [167, 1.1], [170, 1.49], [172, 0.64], [172, 0.56], [173, 0.82], [183, 1.21], [184, 1.09], [185, 1.04], [185, 1.16], [196, 0.96], [198, 1.2], [200, 1.13], [200, 1.14], [203, 1.31], [211, 1.47], [212, 0.92], [214, 1.91], [219, 1.11], [221, 1.57], [230, 2.47], [231, 1.68], [232, 1.65], [236, 1.5], [236, 0.93], [243, 1.35], [245, 2.09], [247, 0.31], [265, 0.55], [272, 0.32], [280, 1.68], [284, 1.57], [285, 1.44], [285, 1.43], [311, 0.8], [314, 0.79], [317, 0.78], [320, 0.78], [324, 0.54], [325, 0.5], [357, 1.05], [366, 1.01]]}]}, "measured": ["Measured: volume 23.34 Å³/atom (173 K, diffraction)."], "structure": {"cell": {"a": 10.111, "c": 6.391}, "sites": [["La", "6c", 0.1541, 0.3734, 0], ["Ni", "2a", 0, 0, 0.3247], ["In", "2b", "1/3", "2/3", 0.4296], ["S", "2b", "1/3", "2/3", 0.806], ["S", "6c", 0.0809, 0.5642, 0.2648], ["S", "6c", 0.0939, 0.2203, 0.5874]], "relaxed_in": "r²SCAN", "starting_structure": "a measured one from the Crystallography Open Database"}, "ground_state": {"method": "r²SCAN", "program": "dft", "energy_above_hull_meV_per_atom": 8, "magnetic_order": "antiferromagnetic"}, "notes_on_the_results": {"notes": ["As a check, a set that samples the zone more coarsely (one special wavevector, in a supercell of 48 atoms) gives a mean coefficient of 9.1 × 10⁻⁶/K and a mean Grüneisen parameter of 0.92, both at 300 K. Along an axis the two sets' coefficients differ by up to 1.3 × 10⁻⁶/K. Both sets were chosen by the learned potential PET-OMat, which gives 7.3 × 10⁻⁶/K for the mean coefficient at 300 K, on a structure that the potential relaxed and DFT didn't.", "In the coarser set of wavevectors, the Grüneisen parameters of the groups of modes differ by up to 0.05, and their mean frequencies by up to 2%.", "Modes with a negative Grüneisen parameter cancel 4% of what the rest adds to the mean coefficient. In the coarser set that share is 5%.", "In DFT the crystal has no imaginary mode at the wavevectors that were calculated for these numbers, near the volume that zero-point motion gives it. It is stable throughout the zone in the learned potential PET-OMat, on a structure that the potential relaxed and DFT didn't.", "A separate calculation of its harmonic spectrum, by frozen waves, found no imaginary mode at its own wavevectors.", "The remaining notes are on the crystal's structure and ground state.", "Without a U, the gap in r²SCAN of a compound with moments on an open d shell can be several times too narrow."]}, "run_times": {"this_property": ["The learned potential PET-OMat, relaxation, and quasi-harmonic phonons in supercells (24-atom unit cell): 2.4 min on 4 vCPUs (Intel Xeon).", "r²SCAN single point, 128 runs (spin-polarised): from 29 s (24 atoms, 45 k-points) to 8.3 min (48 atoms, 3×3×3 k-mesh) on 16 vCPUs, summing to 7.2 h.", "Together these used 115 vCPU-hours."]}}